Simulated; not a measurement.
{"formula": "Cu3N", "space_group": "Pm-3m", "property": "Seebeck coefficient against doping and temperature", "of": {"carriers": "electrons"}, "method": {"name": "Boltzmann equation at a constant relaxation time, on HSE06's bands with spin–orbit coupling, as our own script fitted them to its levels and r²SCAN's", "program": "The DFT code and BoltzTraP2 26.3.1", "known_error": "In our tests on 16 doped crystals with gaps under 1 eV in r²SCAN, it missed 66 measured coefficients by 20 μV/K in the median, and nine in ten by under 70."}, "notes": ["BoltzTraP2 interpolated the bands from 168 k-points that symmetry leaves distinct, and misses further points near the edges by about 2 meV.", "Each mass is that of one parabolic band with as many electrons and the same conductivity or Seebeck coefficient. Those are of the electrons alone, and count the undoped crystal's own among them.", "While one sign of carrier conducts, the coefficient depends on how the relaxation time changes with energy, and not on its length. The second set of values has scattering in proportion to the density of states, which in doped crystals missed measurements by more, nearly always falling short, and sometimes had the wrong sign.", "The highest power factor is sought among the dopings of 10¹⁷ to 10²¹ per cm³ that give the coefficient the carriers' own sign, and leave the Fermi level within 0.5 eV of the gap.", "Doping only moves the Fermi level in the static crystal's bands, which is crude at 10²¹ per cm³. Phonon drag and polarons are left out, and whether the crystal can be so doped or so heated isn't calculated."], "caution": "Some of these results are doubtful; see the notes after them.", "values": {"net_doping_per_cm3": [1e+18, 1e+19, 1e+20, 1e+21], "seebeck_coefficient_microvolt_per_K": {"300 K": [-450, -256, -94, -22], "600 K": [-539, -343, -160, -45], "900 K": [-475, -394, -206, -67]}, "seebeck_coefficient_with_scattering_by_density_of_states_microvolt_per_K": {"300 K": [-402, -211, -64, -10], "600 K": [-491, -296, -120, -21], "900 K": [-455, -345, -161, -33]}, "conductivity_over_relaxation_time_1e18_per_ohm_m_s": {"300 K": [0.12, 1.2, 12, 100], "600 K": [0.12, 1.2, 12, 100], "900 K": [0.17, 1.2, 11, 99]}, "undoped_seebeck_coefficient_microvolt_per_K": {"600 K": -440, "900 K": -334}, "undoped_seebeck_coefficient_with_scattering_by_density_of_states_microvolt_per_K": {"600 K": -330, "900 K": -374}, "undoped_conductivity_over_relaxation_time_1e18_per_ohm_m_s": {"600 K": 0.004, "900 K": 0.1}, "undoped_carriers_of_each_sign_per_cm3": {"600 K": 2.6e+16, "900 K": 7.1e+17}, "fermi_level_above_the_conduction_band_bottom_eV": {"300 K": [-0.07, -0.01, 0.1, 0.46], "600 K": [-0.2, -0.07, 0.08, 0.46], "900 K": [-0.32, -0.16, 0.04, 0.45]}, "conductivity_mass_in_electron_masses": {"300 K": [0.23, 0.23, 0.24, 0.28], "600 K": [0.24, 0.24, 0.24, 0.28], "900 K": [0.24, 0.24, 0.25, 0.28]}, "seebeck_mass_in_electron_masses": {"300 K": [0.71, 0.71, 0.72, 0.74], "600 K": [0.72, 0.72, 0.72, 0.75], "900 K": [0.72, 0.72, 0.73, 0.77]}, "highest_power_factor_over_relaxation_time_1e10_W_per_m_K2_s": {"300 K": 11, "600 K": 30, "900 K": 54}, "doping_at_that_power_factor_per_cm3": {"300 K": 5e+19, "600 K": 1e+20, "900 K": 3e+20}, "seebeck_coefficient_at_that_power_factor_microvolt_per_K": {"300 K": -132, "600 K": -136, "900 K": -135}, "gap_of_these_bands_eV": 0.76}, "structure": {"cell": {"a": 3.788}, "sites": [["Cu", "3c", 0, 0.5, 0.5], ["N", "1b", 0.5, 0.5, 0.5]], "relaxed_in": "r²SCAN", "starting_structure": "a measured one from the Crystallography Open Database"}, "ground_state": {"method": "r²SCAN", "program": "dft", "energy_above_hull_meV_per_atom": 242, "magnetic_order": "none"}, "notes_on_the_results": {"notes": ["The bands are r²SCAN's, corrected by a fit to HSE06's own levels at 58 k-points. Near the edges the fit misses a point that is left out of it by about 6 meV, on average.", "The bands have a gap of 0.76 eV, against a gap of 0.16 eV in r²SCAN with spin–orbit coupling.", "Within 0.3 eV of their bottom, the conduction bands have minima at M (3 valleys). Valleys with a barrier of under 15 meV between them count as one.", "The undoped crystal's own electrons and holes change the coefficient by 10 μV/K or more up to 10¹⁸ per cm³ at 900 K, and the second set's often at heavier doping and lower temperature too. Those values hang on the gap, and on giving electrons and holes the same relaxation time.", "The undoped values hang on the gap, and the coefficient above all on the assumption that electrons and holes have the same relaxation time. At 600 K they hold only for a perfect crystal, since a real one's defects can outnumber so few carriers. At 300 K the gap is too wide for the sums to give them.", "The remaining notes are on the crystal's structure and ground state.", "Learned potentials relaxed some other structures of this formula and put them higher, and DFT didn't calculate them, so one may still be lower.", "In r²SCAN, a gap as narrow as this crystal's is often half the real one, or less."]}, "run_times": {"this_property": ["r²SCAN+SOC single point with band energies, 7 runs (4 atoms, 500 k-points): from 7 s (bands at 10 k-points) to 14 s (bands at 75 k-points) on 4 vCPUs (AMD EPYC), summing to 68 s.", "Gaussian-process model of a hybrid's correction to the bands, 3 runs: 1 s each on 4 vCPUs (Intel Xeon), summing to 3 s.", "HSE06+SOC single point with band energies, 2 runs (4 atoms, 108 k-points, light settings): 30 s (bands at 28 k-points) and 33 s (bands at 20 k-points) on 16 vCPUs (AMD EPYC).", "BoltzTraP2, band interpolation and Boltzmann transport (4 atoms, 6 bands, 168 irreducible k-points): 14 s on 4 vCPUs (Intel Xeon).", "BoltzTraP2, band interpolation and search for valleys (4 atoms, 6 bands, 168 irreducible k-points): 14 s on 4 vCPUs (Intel Xeon).", "Together these used 23 vCPU-minutes."]}}